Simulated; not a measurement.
{"formula": "Li3CrV2Se6", "space_group": "C2/m", "property": "plasma frequency and Fermi velocity", "method": {"name": "r²SCAN", "program": "The DFT code and BoltzTraP2 26.3.1", "known_error": "In our tests on 28 metals, its plasma frequencies missed the measured ones by 13% in the median and were mostly too high, most of all in the magnets Fe and FeSn, at 1.7 and 2.6 times the measured."}, "notes": ["BoltzTraP2 interpolated the bands from 743 irreducible k-points. The sums over the Fermi surface are at 300 K, without spin–orbit coupling. The plasma frequency is Drude's, unscreened. All electrons are taken to have one mean free path λ, which isn't calculated. Correlations that make electrons heavier are left out.", "These are the figures of the magnetic order that is given, and can change much with that order.", "The remaining notes are on the crystal's structure and ground state.", "Without a U, r²SCAN can turn an insulating sulfide or selenide with moments into a metal, as r²SCAN did GaV₄S₈ in our tests, though most such metals had no gap in HSE06 either.", "r²SCAN can give a metal moments that are too large, or that the real one lacks, and can choose the wrong order."], "caution": "Some of these results are doubtful; see the notes after them.", "values": {"plasma_frequency_eV": 0.77, "rms_fermi_velocity_1e5_m_per_s": 1.33, "resistivity_times_mean_free_path_1e-16_ohm_m2": 128, "lowest_plasma_frequency_eV": 0.43, "highest_plasma_frequency_eV": 1.13, "resistivity_times_mean_free_path_along_best_axis_1e-16_ohm_m2": 74.8, "resistivity_times_mean_free_path_along_worst_axis_1e-16_ohm_m2": 279, "spin_polarisation_of_current_percent": 100}, "structure": {"cell": {"a": 6.44, "b": 10.986, "c": 6.661, "beta": 108.85}, "sites": [["Li", "2a", 0, 0, 0], ["Li", "4g", 0, 0.3241, 0], ["Cr", "2d", 0, 0.5, 0.5], ["V", "4h", 0, 0.1535, 0.5], ["Se", "4i", 0.2533, 0, 0.7358], ["Se", "8j", 0.2369, 0.3334, 0.7241]], "relaxed_in": "r²SCAN", "starting_structure": "a calculated one from the Alexandria database"}, "ground_state": {"method": "r²SCAN", "program": "dft", "energy_above_hull_meV_per_atom": 23, "magnetic_order": "ferromagnetic", "kind_of_order_is_decided_in_this_method": false}, "notes_on_the_results": {"notes": ["The plasma frequency is 1.13 eV at 5° from a, 0.57 along b and 0.43 at 5° from the normal to the ab plane, with a root mean square of 0.77.", "The resistivity times λ is 74.8 × 10⁻¹⁶ Ω m² at 4° from a, 156 along b and 279 at 4° from the normal to the ab plane, with a harmonic mean of 128.", "The mean plasma frequency is 0.77 eV for the majority spin and 0.00 eV for the minority spin, which add in squares. In these sums the two spins have 0.24 and 0.00 states per eV and atom. With one relaxation time, the current's spin polarisation is 100%, in favour of the majority spin.", "In this method it has few carriers, whose number rests on a slight overlap of the bands, so these figures are only rough.", "The remaining notes are on the crystal's structure and ground state.", "The magnetic order is undecided, since the lowest states are too close to rank with confidence."]}, "run_times": {"this_property": ["r²SCAN single point with band energies, 6 runs (12 atoms, 8×8×8 k-mesh, spin-polarised): from 56 s (bands at 320 k-points) to 96 s (bands at 107 k-points) on 16 vCPUs (Intel Xeon), summing to 6.9 min.", "BoltzTraP2, band interpolation and Boltzmann transport, 3 runs (12 atoms, 8 bands): from 4 s (107 irreducible k-points) to 7 s (743 irreducible k-points) on 4 vCPUs (AMD EPYC), summing to 16 s.", "Together these used 1.9 vCPU-hours."]}}